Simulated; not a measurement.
{"formula": "PbGe4O9", "space_group": "P321", "property": "electric field gradients and quadrupole couplings", "method": {"name": "r²SCAN", "program": "dft", "known_error": "In our tests on 74 crystals, 83 quadrupole couplings of various elements lay typically 10% from the measured ones, and within 25% four times in five, though small ones can be far off."}, "notes": ["The gradients are for atoms at rest. Vzz is the tensor's principal value of largest size. A coupling is the size of eQVzz/h, for the isotope's tabulated quadrupole moment Q (Stone, IAEA, INDC(NDS)-0833, 2021). A site's number counts its element's sites in the structure's order.", "Spin–orbit coupling is left out, which can move the gradients at and beside Pb. In our tests it moved some heavy elements' by next to nothing, and Bi's in Bi₂Se₃ by over half.", "We haven't compared a gradient at Pb with measurement, so the known error doesn't cover it.", "The remaining notes are on the crystal's structure and ground state.", "The gap in r²SCAN is typically 20 to 30% too narrow, by our tests.", "With spin–orbit coupling a gap in r²SCAN is usually too narrow, so it needn't be nearer the real one than the gap without."], "caution": "Some of these results are doubtful; see the notes after them.", "structure": {"cell": {"a": 11.427, "c": 4.765}, "sites": [["Pb", "3e", 0.3263, 0, 0], ["Ge", "1a", 0, 0, 0], ["Ge", "2d", "1/3", "2/3", 0.1113], ["Ge", "3f", 0.8196, 0, 0.5], ["Ge", "6g", 0.1493, 0.6587, 0.6021], ["O", "3f", 0.5124, 0, 0.5], ["O", "6g", 0.0608, 0.1537, 0.2374], ["O", "6g", 0.1084, 0.7837, 0.7065], ["O", "6g", 0.1803, 0.5793, 0.882], ["O", "6g", 0.2501, 0.5115, 0.333]], "relaxed_in": "r²SCAN", "starting_structure": "a measured one from the Crystallography Open Database"}, "values": {"sites": {"Pb": {"Vzz_1e21_V_per_m2": 17.4, "asymmetry": 0.77}, "Ge1": {"Vzz_1e21_V_per_m2": -1.78, "asymmetry": 0.0, "isotope": "73Ge", "quadrupole_coupling_size_MHz": 8.42, "highest_NQR_line_MHz": 1.4}, "Ge2": {"Vzz_1e21_V_per_m2": -1.2, "asymmetry": 0.0, "isotope": "73Ge", "quadrupole_coupling_size_MHz": 5.69, "highest_NQR_line_MHz": 0.949}, "Ge3": {"Vzz_1e21_V_per_m2": -6.93, "asymmetry": 0.52, "isotope": "73Ge", "quadrupole_coupling_size_MHz": 32.8, "highest_NQR_line_MHz": 5.35}, "Ge4": {"Vzz_1e21_V_per_m2": -8.67, "asymmetry": 0.53, "isotope": "73Ge", "quadrupole_coupling_size_MHz": 41.1, "highest_NQR_line_MHz": 6.69}, "O1": {"Vzz_1e21_V_per_m2": 9.49, "asymmetry": 0.93, "Vzz_axis": "at 28° to its shortest bond (to Ge)", "isotope": "17O", "quadrupole_coupling_size_MHz": 5.88, "highest_NQR_line_MHz": 1.57}, "O2": {"Vzz_1e21_V_per_m2": 10.2, "asymmetry": 0.96, "Vzz_axis": "at 19° to its shortest bond (to Ge)", "isotope": "17O", "quadrupole_coupling_size_MHz": 6.29, "highest_NQR_line_MHz": 1.67}, "O3": {"Vzz_1e21_V_per_m2": 10.5, "asymmetry": 0.93, "Vzz_axis": "at 23° to its shortest bond (to Ge)", "isotope": "17O", "quadrupole_coupling_size_MHz": 6.53, "highest_NQR_line_MHz": 1.75}, "O4": {"Vzz_1e21_V_per_m2": 9.64, "asymmetry": 0.77, "Vzz_axis": "towards a neighbouring Ge", "isotope": "17O", "quadrupole_coupling_size_MHz": 5.96, "highest_NQR_line_MHz": 1.64}, "O5": {"Vzz_1e21_V_per_m2": 9.82, "asymmetry": 0.69, "Vzz_axis": "at 12° to its shortest bond (to Ge)", "isotope": "17O", "quadrupole_coupling_size_MHz": 6.08, "highest_NQR_line_MHz": 1.69}}}, "ground_state": {"method": "r²SCAN", "program": "dft", "energy_above_hull_meV_per_atom": 23, "magnetic_order": "none"}, "notes_on_the_results": {"notes": ["By Löwdin's projections, O2's p orbital along the axis of Vzz holds 1.51 electrons, and the two across it 1.76 each on average; O3's p orbital along the axis of Vzz holds 1.50 electrons, and the two across it 1.78 each on average; O5's p orbital along the axis of Vzz holds 1.51 electrons, and the two across it 1.77 each on average. These counts move charge from anions to cations, so they compare only between sites with like neighbours, and to about 0.03 electron. In our tests such counts followed large changes of a gradient, but not always those of about 10%.", "Where the asymmetry is near 1, Vzz's sign and axis say little.", "The remaining notes are on the crystal's structure and ground state.", "The ground state's band edges weren't searched for again with spin–orbit coupling, so its gap with that may be too wide."]}, "run_times": {"this_property": ["r²SCAN single point with electric field gradients (42 atoms, 96 k-points): 22 s on 16 vCPUs (AMD EPYC).", "r²SCAN single point (42 atoms, 96 k-points): 35 s on 16 vCPUs (AMD EPYC).", "Together these used 15 vCPU-minutes."]}}